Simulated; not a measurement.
{"formula": "TlTiO(PO4)", "space_group": "Pna2_1", "property": "relaxed structure and ground state", "method": {"name": "r²SCAN+D4", "program": "dft", "in_general": "The crystal is relaxed with density functional theory in a plane-wave PAW code, using r²SCAN+D4, with spin. That is r²SCAN, a meta-GGA functional, with the D4 correction for dispersion forces. DFT starts from a learned potential's guess (PET-MAD or PET-OMat) where that lies near the starting structure, and from the starting structure too where the guess goes far. A few collinear magnetic orders are tried wherever a moment survives, and the relaxation keeps the starting symmetry unless such an order lowers it. All this is at 0 K, for perfectly ordered crystals, without zero-point energy, spin–orbit coupling or a Hubbard U. D4 adds an attraction between pairs of atoms, whose strength goes by their elements, their numbers of neighbours and their estimated charges, and a term for triples. For many elements the pairs' strength can change abruptly with the number of neighbours, which put steps of up to 40 meV per atom in the energies of their measured crystals as we scaled the cells. Such steps turned up with Be, Na, Mg, K, Ca, Cr, Mn, Fe, Co, Ni, Rb, Sr, Tc, Ru, Pd, In, Sn, Cs, Ba, Eu, Re, Os, Tl and Pb, though seldom with some of them. Smaller ones, of up to about 7 meV per atom, also turned up with some of the other elements, most often Mo and W.", "caveats": ["Spin–orbit coupling, which is left out, may narrow this gap. In our tests on 202 insulators with thallium, pooled over methods from PBE and r²SCAN to hybrids and G₀W₀, it took 0.15 eV off the gap in the median, and up to 1.0."]}, "notes": ["The dispersion term of r²SCAN+D4 can change abruptly with an atom's number of neighbours. As we scaled measured crystals' cells, this put steps of up to 13 meV per atom in the energies of some with Tl. We didn't check this crystal or its elements' references for such a step. One could make its cell and energy wrong."], "structure": {"cell": {"a": 13.029, "b": 6.568, "c": 10.494}, "sites": [["Tl", "4a", 0.1067, 0.2035, 0], ["Tl", "4a", 0.117, 0.7829, 0.2493], ["Ti", "4a", 0.1286, 0.4971, 0.5803], ["Ti", "4a", 0.2451, 0.7628, 0.8307], ["P", "4a", 0.0012, 0.3304, 0.3249], ["P", "4a", 0.1787, 0.004, 0.5731], ["O", "4a", 0.0134, 0.5455, 0.7006], ["O", "4a", 0.0142, 0.4764, 0.4376], ["O", "4a", 0.0943, 0.805, 0.8467], ["O", "4a", 0.0993, 0.2029, 0.3064], ["O", "4a", 0.1138, 0.1937, 0.6022], ["O", "4a", 0.1144, 0.8152, 0.541], ["O", "4a", 0.2205, 0.4597, 0.4441], ["O", "4a", 0.2204, 0.5523, 0.6991], ["O", "4a", 0.2511, 0.4585, 0.1883], ["O", "4a", 0.248, 0.5478, 0.9596]], "relaxed_in": "r²SCAN+D4", "starting_structure": "a measured one from the Crystallography Open Database", "before_relaxation": {"space_group": "Pna2_1", "cell": {"a": 12.906, "b": 6.468, "c": 10.519}, "sites": [["Tl", "4a", 0.1027, 0.1958, 0], ["Tl", "4a", 0.1139, 0.79, 0.2428], ["Ti", "4a", 0.1283, 0.5003, 0.576], ["Ti", "4a", 0.2471, 0.7686, 0.825], ["P", "4a", 0.0012, 0.3343, 0.317], ["P", "4a", 0.1815, 0.0026, 0.5642], ["O", "4a", 0.0116, 0.539, 0.693], ["O", "4a", 0.0145, 0.482, 0.427], ["O", "4a", 0.0941, 0.805, 0.833], ["O", "4a", 0.0999, 0.204, 0.3], ["O", "4a", 0.1143, 0.19, 0.594], ["O", "4a", 0.115, 0.813, 0.534], ["O", "4a", 0.223, 0.465, 0.435], ["O", "4a", 0.2234, 0.545, 0.689], ["O", "4a", 0.2463, 0.459, 0.178], ["O", "4a", 0.2458, 0.545, 0.949]]}}, "values": {"volume_Å3_per_atom": 14.03, "density_g_per_cm3": 5.37, "formation_energy_eV_per_atom": -2.614, "band_gap_eV": 3.07, "least_direct_gap_eV": 3.1, "magnetic_order": "none"}, "measured": ["Measured at 293 K: a = 12.906 Å, b = 6.468 Å and c = 10.519 Å (European Journal of Solid State and Inorganic Chemistry 33, 607, 1996; COD 4030820). The relaxed volume is 2.3% larger. In the measured cell, the relaxed fractional coordinates put every atom within 0.11 Å of its measured place."], "notes_on_the_results": {"notes": ["Relaxed TlTiO(PO₄): space group Pna2_1, 64 atoms in the primitive cell, 14.03 Å³ per atom, 5.37 g/cm³", "Neighbours: Tl1 and Tl2 have 9 O at 2.71 to 3.38 Å [more O from 3.73 Å]. Ti1 and Ti2 have 6 O at 1.76 to 2.14 Å [TiO₆ octahedron, uneven bonds, angles 82 to 101°]. P1 and P2 have 4 O at 1.53 to 1.55 Å. O1 and O6 have 1 P at 1.53 to 1.55 Å, 1 Ti at 1.99 to 2.14 Å (P–O–Ti 134 to 135°) and 2 Tl at 2.79 to 3.10 Å. O2, O4, O9 and O10 have 1 P at 1.53 to 1.55 Å, 1 Ti at 1.96 to 2.12 Å (P–O–Ti 132 to 135°) and 2 Tl (1 at 2.71 to 2.95 and 1 at 3.12 to 3.32 Å). O3 has 1 P at 1.55 Å, 1 Ti at 1.99 Å (P–O–Ti 135°) and 1 Tl at 3.08 Å. O5 has 1 P at 1.54 Å and 1 Ti at 2.02 Å (P–O–Ti 137°). O7 has 2 Ti at 1.81 and 1.88 Å (139° apart) and 2 Tl at 2.82 and 3.24 Å. O8 has 2 Ti at 1.76 and 1.98 Å (138° apart) and 2 Tl at 2.81 and 3.23 Å. The shortest Tl–P distance is 3.43 Å, Ti–Ti 3.45 Å, Tl–Ti 3.73 Å and Tl–Tl 3.81 Å.", "Formation energy: −2.614 eV per atom, from hcp Tl (space group P6_3/mmc), ω-Ti (space group P6/mmm; r²SCAN+D4 puts this form 18 meV per atom lower than hcp Ti), black P (space group Cmce; measured enthalpies usually start from red P or else from white P, which lies higher) and O₂ molecules.", "Magnetism: no moments survive from a start with parallel spins.", "Band gap (r²SCAN+D4): 3.07 eV, indirect, from the zone-boundary point k = (0, 0, 0.5) to Γ. At their nearest, the two edges' k-points lie 0.30 Å⁻¹ apart. The least direct gap is 3.10 eV, at Γ. Spin–orbit coupling, which is left out, may narrow this gap. In our tests on 202 insulators with thallium, pooled over methods from PBE and r²SCAN to hybrids and G₀W₀, it took 0.15 eV off the gap in the median, and up to 1.0. Here k is in the reciprocal axes of the conventional cell."]}, "run_times": {"this_calculation": ["The learned potential PET-MAD, first guess at the structure, which DFT may not use (64 atoms): 16 s on 4 vCPUs (AMD EPYC).", "r²SCAN+D4 single point (64 atoms, 12 k-points, spin-polarised): 34 s on 16 vCPUs (Intel Xeon).", "r²SCAN+D4 relaxation, 2 runs (64 atoms): 34 s (54 k-points, 2 steps) and 2.4 min (12 k-points, 10 steps) on 16 vCPUs.", "r²SCAN+D4 single point with band energies, 3 runs (64 atoms, 12 k-points): from 22 s (bands at 7 k-points) to 70 s (bands at 40 k-points) on 16 vCPUs, summing to 2.4 min.", "Together these used 94 vCPU-minutes."]}}